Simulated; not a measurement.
{"formula": "CuPdGaO4", "space_group": "Imma", "property": "effective masses", "method": {"name": "r²SCAN without spin–orbit coupling or phonons, as the bare bands' conductivity masses, averaged over each edge's carriers at 300 K", "program": "The DFT code and BoltzTraP2 26.3.1"}, "notes": ["A carrier's mass is the harmonic mean over directions.", "The distance to the next band is the least at one k-point, among the states within 0.1 eV of the edge.", "Coordinates of k are in the reciprocal axes of the conventional cell.", "The remaining notes are on the crystal's structure and ground state.", "r²SCAN binds monovalent Cu in oxides too weakly against divalent Cu and the metal, by about 0.1 eV for each Cu atom in our test against measurement. So it makes Cu₂O unstable against CuO and Cu, though the real one is stable.", "r²SCAN puts Cu's and Ag's filled d levels too high, so such a compound's gap is typically 0.8 to 1.5 eV too narrow, and can close."], "caution": "Some of these results are doubtful; see the notes after them.", "values": {"electron_mass_mₑ": 0.71, "electron_masses_by_direction_mₑ": {"along a": 0.52, "along c": 0.72, "along b": 1.1}, "electron_density_of_states_mass_mₑ": 0.75, "effective_density_of_conduction_states_at_300_K_per_cm3": 1.6e+19, "conduction_bottom_at": "zone-boundary point k = (0, 0, 1)", "distance_to_the_next_conduction_band_eV": 0.51, "hole_mass_mₑ": 3.4, "hole_masses_by_direction_mₑ": {"along c": 2.7, "along a": 3.0, "along b": 5.7}, "hole_density_of_states_mass_mₑ": 4.2, "effective_density_of_valence_states_at_300_K_per_cm3": 2.2e+20, "valence_top_at": "Γ", "distance_to_the_next_valence_band_eV": 0.0}, "structure": {"cell": {"a": 5.896, "b": 6.055, "c": 8.453}, "sites": [["Cu", "4e", 0, 0.25, 0.6293], ["Pd", "4a", 0, 0, 0], ["Ga", "4c", 0.25, 0.25, 0.25], ["O", "8h", 0, 0.0301, 0.2406], ["O", "8i", 0.2332, 0.25, 0.0125]], "relaxed_in": "r²SCAN", "starting_structure": "a calculated one from the Alexandria database"}, "ground_state": {"method": "r²SCAN", "program": "dft", "energy_above_hull_meV_per_atom": 56, "magnetic_order": "none"}, "notes_on_the_results": {"notes": ["The gap of these bands, 0.19 eV, is well under HSE06's with spin–orbit coupling, 0.73, so their edges may be other states than the real ones, or have other shapes."], "on_the_method": {"known_error": "We have no test on bands as narrow as its holes', whose masses depend strongly on the functional, and whose real carriers often hop as small polarons."}}, "run_times": {"this_property": ["r²SCAN single point with band energies, 2 runs (14 atoms, 144 k-points): 18 s (bands at 12 k-points) and 26 s (bands at 64 k-points) on 4 vCPUs (Intel Xeon).", "r²SCAN single point with band energies, 4 runs (14 atoms, 144 k-points): from 9 s to 31 s (both of those: bands at 320 k-points) on 16 vCPUs, summing to 74 s.", "BoltzTraP2, band interpolation and Boltzmann transport (14 atoms, 7 bands, 576 irreducible k-points): 31 s on 4 vCPUs (AMD EPYC).", "Together these used 25 vCPU-minutes."]}}